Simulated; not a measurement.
{"material": "amorphous Hf₀.₈P₀.₂O₂.₁ on Ge", "family": "amorphous insulators on silicon, germanium and other cubic channels", "design": {"channel": "Ge", "host": "Hf", "guest": "P", "share": 0.2, "nitrogen": 0}, "what": "one periodic stack of amorphous Hf₀.₈P₀.₂O₂.₁ and Ge(001), with two interfaces", "formula": "Hf32Ge88O100P8", "method": "A stack is periodic, with two abrupt interfaces on Ge(001), and has no native oxide, interlayer, hydrogen or fixed charge. The insulator has just enough extra anions to take the electrons of the faces' cut bonds. The insulator was melted and quenched between the faces by the learned potential PET-MAD, with every mass set to 25 u, under restraints that keep the channel whole, its back bonds free of anions, the anions apart and the film unpolarised. Then r²SCAN relaxed it for up to about eight steps at one k-point, with the channel's inner planes held, and lined up the two sides by the potentials at their atoms. The insulator's edges are medians over 6 cells of the glass alone, which PET-MAD quenched and r²SCAN relaxed. They are from PBE0 with 1/ε∞ of exact exchange, in one snapshot of PET-MAD's zero-point and 300 K vibrations. The channel's edges are HSE06's at r²SCAN's lattice, with the valence edge raised as spin–orbit coupling raises r²SCAN's. The code is our DFT code, but for the channel's lattice and spin–orbit shift and the glass's ε∞, which are VASP's.", "check_against_measurements": {"summary": "This method failed its check, against internal photoemission from one group on 12 channels and photoemission from seven groups on silicon. Between channels, a change in the insulator's conduction edge over the channel's valence edge was 0.68 eV off (root mean square), where 0.5 was allowed and predicting no change gives 0.70. A change of insulator was 0.69 eV off for electrons, against 0.64, and 0.87 for holes, against 0.92. Without silica, both were about twice as far off as predicting no change. Against internal photoemission, the conduction edges of insulators other than silica lay 0.5 eV too low on silicon, on average, and 0.5 eV too high on germanium. Barriers for holes were 0.7 eV too high on average, and Al₂O₃'s and HfO₂'s on silicon 0.9 to 2.3 eV too high. Nine of the alloy channels weren't compared, SiGe among them. The channel's gap, which the barrier for electrons subtracts, is unchecked, as are the density, the permittivity and the bonds.", "properties": {}}, "caveats": ["The potential feels no long-range field, and it sets where the ions near the interface end up, and so the interface's dipole. Melting eight pairs again in r²SCAN moved their mean barriers by up to 0.7 eV, and the standard errors leave that out.", "A stack has a gap if r²SCAN gives it over 0.3 eV at its one k-point. The others are averaged in, and the mean is unsound if they are the majority.", "By our own rule, a cell is partly crystallised if its cations' strongest Bragg peak is over half a perfect crystal's. Glassy ones have 0.15 to 0.4 of it, and some lie between.", "The hybrid's gaps of these glasses can miss those of real films by about 2 eV either way. Silica's is 9.9 eV against a measured 8.9 (Afanas'ev and Stesmans, 2000)."], "against_photoemission": "This very pair wasn't compared. In the check's HfO₂ on Ge, the insulator's conduction edge over the channel's valence edge is 0.52 eV above one group's measured value, and the barrier for holes is within 0.1 eV of what follows from that group's gap of the insulator. This design may miss by another amount.", "this_stack": {"electron_barrier_ev": 4.271, "hole_barrier_ev": 2.068, "r2scan_gap_at_one_k_point_ev": 0.039}, "mean_of_all_stacks": {"electron_barrier_ev": 3.07, "hole_barrier_ev": 3.269, "percent_with_a_gap": 90.0}, "partly_crystallised": false, "strongest_bragg_peak_of_the_cations": 0.278, "mean_atom_of_the_channel_faces": {"bonds_to_insulator_anions": 1.812, "bonds_to_insulator_cations": 0.0, "bonds_along_the_face": 0.125, "share_with_under_four_bonds": 0.062}, "largest_force_left_ev_angstrom": 0.074, "quench_ps": 13.8, "structure_from_learned_potential": {"lattice_angstrom": [[11.361, 0.0, 0.0], [0.0, 11.361, 0.0], [0.0, 0.0, 32.43]], "sites_fractional": [["Ge", 0.9908, 0.9678, 0.4472], ["Ge", 0.2872, 0.2679, 0.4432], ["Ge", 0.0365, 0.5266, 0.4409], ["Ge", 0.2499, 0.7245, 0.4355], ["Ge", 0.5278, 0.0329, 0.458], ["Ge", 0.7407, 0.2261, 0.4292], ["Ge", 0.4817, 0.4863, 0.4348], ["Ge", 0.7513, 0.789, 0.446], ["Ge", 0.1337, 0.3707, 0.3978], ["Ge", 0.3923, 0.1209, 0.3989], ["Ge", 0.1283, 0.8703, 0.3977], ["Ge", 0.3734, 0.6155, 0.3879], ["Ge", 0.6238, 0.3738, 0.3926], ["Ge", 0.8859, 0.1048, 0.3946], ["Ge", 0.6132, 0.8946, 0.3979], ["Ge", 0.8714, 0.6329, 0.4025], ["Ge", 0.0018, 0.2483, 0.3533], ["Ge", 0.2531, 0.003, 0.3545], ["Ge", 0.9982, 0.75, 0.3533], ["Ge", 0.2444, 0.4931, 0.3487], ["Ge", 0.4985, 0.2486, 0.3503], ["Ge", 0.7494, 0.9954, 0.3505], ["Ge", 0.5033, 0.7535, 0.3521], ["Ge", 0.7544, 0.5045, 0.3535], ["Ge", 0.125, 0.125, 0.3065], ["Ge", 0.375, 0.375, 0.3065], ["Ge", 0.125, 0.625, 0.3065], ["Ge", 0.375, 0.875, 0.3065], ["Ge", 0.625, 0.125, 0.3065], ["Ge", 0.875, 0.375, 0.3065], ["Ge", 0.625, 0.625, 0.3065], ["Ge", 0.875, 0.875, 0.3065], ["Ge", 0.0, 0.0, 0.2627], ["Ge", 0.25, 0.25, 0.2627], ["Ge", 0.0, 0.5, 0.2627], ["Ge", 0.25, 0.75, 0.2627], ["Ge", 0.5, 0.0, 0.2627], ["Ge", 0.75, 0.25, 0.2627], ["Ge", 0.5, 0.5, 0.2627], ["Ge", 0.75, 0.75, 0.2627], ["Ge", 0.125, 0.375, 0.2189], ["Ge", 0.375, 0.125, 0.2189], ["Ge", 0.125, 0.875, 0.2189], ["Ge", 0.375, 0.625, 0.2189], ["Ge", 0.625, 0.375, 0.2189], ["Ge", 0.875, 0.125, 0.2189], ["Ge", 0.625, 0.875, 0.2189], ["Ge", 0.875, 0.625, 0.2189], ["Ge", 0.0, 0.25, 0.1752], ["Ge", 0.25, 0.0, 0.1752], ["Ge", 0.0, 0.75, 0.1752], ["Ge", 0.25, 0.5, 0.1752], ["Ge", 0.5, 0.25, 0.1752], ["Ge", 0.75, 0.0, 0.1752], ["Ge", 0.5, 0.75, 0.1752], ["Ge", 0.75, 0.5, 0.1752], ["Ge", 0.125, 0.125, 0.1314], ["Ge", 0.375, 0.375, 0.1314], ["Ge", 0.125, 0.625, 0.1314], ["Ge", 0.375, 0.875, 0.1314], ["Ge", 0.625, 0.125, 0.1314], ["Ge", 0.875, 0.375, 0.1314], ["Ge", 0.625, 0.625, 0.1314], ["Ge", 0.875, 0.875, 0.1314], ["Ge", 0.994, 0.0042, 0.0893], ["Ge", 0.2508, 0.2513, 0.0874], ["Ge", 0.9935, 0.5025, 0.0856], ["Ge", 0.251, 0.7514, 0.0874], ["Ge", 0.5013, 0.9974, 0.0861], ["Ge", 0.7533, 0.2496, 0.0851], ["Ge", 0.4935, 0.5057, 0.089], ["Ge", 0.7491, 0.7533, 0.088], ["Ge", 0.1227, 0.3754, 0.0447], ["Ge", 0.3792, 0.1269, 0.0439], ["Ge", 0.1187, 0.8782, 0.0498], ["Ge", 0.3703, 0.6252, 0.0423], ["Ge", 0.628, 0.3912, 0.0475], ["Ge", 0.8756, 0.1167, 0.0405], ["Ge", 0.6267, 0.8718, 0.042], ["Ge", 0.8674, 0.6328, 0.0423], ["Ge", 0.0286, 0.2243, 0.0018], ["Ge", 0.2284, 0.0136, 0.0067], ["Ge", 0.9973, 0.765, 0.003], ["Ge", 0.2529, 0.4872, 0.9981], ["Ge", 0.4842, 0.285, 0.007], ["Ge", 0.7439, 0.9982, 0.9933], ["Ge", 0.5351, 0.7099, 0.0021], ["Ge", 0.7081, 0.5434, 0.9996], ["O", 0.9644, 0.3042, 0.9628], ["Hf", 0.9414, 0.9593, 0.7047], ["O", 0.1443, 0.6268, 0.4603], ["Hf", 0.713, 0.2902, 0.6462], ["O", 0.3594, 0.778, 0.4683], ["Hf", 0.1358, 0.6333, 0.9181], ["O", 0.0572, 0.0061, 0.7453], ["Hf", 0.182, 0.0667, 0.7122], ["O", 0.7552, 0.4767, 0.9553], ["O", 0.6499, 0.1333, 0.9847], ["O", 0.8741, 0.1818, 0.812], ["Hf", 0.685, 0.0028, 0.7073], ["P", 0.9202, 0.3375, 0.4959], ["O", 0.3854, 0.3835, 0.459], ["Hf", 0.483, 0.7148, 0.5075], ["P", 0.7043, 0.4842, 0.8315], ["Hf", 0.1872, 0.397, 0.7193], ["O", 0.195, 0.8892, 0.8366], ["O", 0.4043, 0.9241, 0.9053], ["Hf", 0.6205, 0.7676, 0.8084], ["O", 0.2177, 0.4051, 0.7842], ["O", 0.3669, 0.0652, 0.6993], ["O", 0.4483, 0.8704, 0.5436], ["O", 0.9892, 0.4567, 0.4891], ["Hf", 0.8766, 0.0149, 0.6097], ["P", 0.9734, 0.2578, 0.8292], ["O", 0.0973, 0.6743, 0.9783], ["Hf", 0.0784, 0.5084, 0.6367], ["Hf", 0.6164, 0.5811, 0.6162], ["O", 0.3933, 0.8201, 0.7381], ["O", 0.2133, 0.8771, 0.6909], ["O", 0.6227, 0.3825, 0.842], ["Hf", 0.1408, 0.1273, 0.532], ["O", 0.8594, 0.6382, 0.5479], ["O", 0.7396, 0.7161, 0.6199], ["O", 0.0141, 0.0764, 0.58], ["O", 0.3534, 0.3617, 0.7027], ["O", 0.6074, 0.9168, 0.7705], ["O", 0.2999, 0.9099, 0.9725], ["O", 0.36, 0.3735, 0.0025], ["Hf", 0.4237, 0.5129, 0.6776], ["O", 0.1124, 0.5861, 0.8564], ["Hf", 0.3824, 0.8843, 0.6668], ["O", 0.4137, 0.935, 0.8154], ["O", 0.1839, 0.2262, 0.7388], ["O", 0.2366, 0.5432, 0.6786], ["O", 0.7508, 0.4636, 0.7877], ["O", 0.795, 0.8325, 0.8027], ["Hf", 0.9176, 0.6366, 0.8672], ["Hf", 0.3166, 0.6469, 0.5921], ["O", 0.9429, 0.8774, 0.6428], ["O", 0.9045, 0.5557, 0.6298], ["O", 0.7956, 0.835, 0.7056], ["O", 0.4244, 0.5986, 0.7337], ["Hf", 0.5432, 0.2702, 0.8006], ["O", 0.7361, 0.9532, 0.9431], ["O", 0.6137, 0.1192, 0.8263], ["O", 0.2783, 0.7476, 0.9202], ["Hf", 0.2618, 0.2315, 0.8001], ["O", 0.2302, 0.5049, 0.9461], ["O", 0.5362, 0.291, 0.9548], ["O", 0.4106, 0.1852, 0.7655], ["O", 0.3987, 0.3038, 0.8295], ["O", 0.6751, 0.7755, 0.4947], ["O", 0.0963, 0.2029, 0.8249], ["O", 0.2746, 0.0113, 0.5462], ["O", 0.3802, 0.7158, 0.6514], ["P", 0.2784, 0.9759, 0.821], ["O", 0.6214, 0.8945, 0.8546], ["O", 0.4457, 0.5318, 0.6148], ["O", 0.4495, 0.7039, 0.8006], ["O", 0.8276, 0.3626, 0.5288], ["O", 0.6804, 0.6677, 0.7596], ["Hf", 0.4544, 0.9974, 0.7535], ["O", 0.8407, 0.6016, 0.7098], ["O", 0.2392, 0.2082, 0.4888], ["O", 0.0609, 0.0945, 0.6675], ["Hf", 0.0448, 0.226, 0.6192], ["O", 0.2617, 0.8139, 0.5808], ["O", 0.5921, 0.6756, 0.5626], ["O", 0.9825, 0.3816, 0.8076], ["O", 0.06, 0.012, 0.4912], ["O", 0.39, 0.9641, 0.6112], ["Hf", 0.5086, 0.0152, 0.8647], ["O", 0.0118, 0.7624, 0.9], ["Hf", 0.1535, 0.7099, 0.7082], ["Hf", 0.7447, 0.7646, 0.5546], ["Hf", 0.7726, 0.0182, 0.8114], ["Hf", 0.8502, 0.7248, 0.7573], ["O", 0.5393, 0.3612, 0.6612], ["Hf", 0.6979, 0.5005, 0.7272], ["P", 0.3439, 0.9173, 0.5688], ["O", 0.06, 0.6778, 0.658], ["O", 0.4721, 0.7773, 0.9562], ["P", 0.3798, 0.7003, 0.7608], ["O", 0.7782, 0.9274, 0.5716], ["O", 0.8079, 0.4816, 0.8636], ["O", 0.9731, 0.5315, 0.9157], ["O", 0.7726, 0.3724, 0.6929], ["O", 0.1772, 0.2256, 0.5822], ["O", 0.9399, 0.6348, 0.8036], ["O", 0.5912, 0.1201, 0.7421], ["Hf", 0.8785, 0.7148, 0.6607], ["O", 0.2648, 0.0245, 0.7755], ["O", 0.5698, 0.3606, 0.7456], ["P", 0.361, 0.8388, 0.9372], ["O", 0.0942, 0.3497, 0.6674], ["O", 0.5411, 0.5822, 0.4708], ["O", 0.7381, 0.2486, 0.924], ["O", 0.8163, 0.0453, 0.6692], ["O", 0.5375, 0.9209, 0.6919], ["O", 0.3069, 0.0908, 0.8462], ["O", 0.7904, 0.736, 0.8888], ["P", 0.6283, 0.1957, 0.9414], ["Hf", 0.8667, 0.8757, 0.9092], ["O", 0.0044, 0.3904, 0.5932], ["O", 0.3718, 0.6211, 0.5369], ["O", 0.648, 0.6047, 0.8373], ["O", 0.8528, 0.317, 0.4549], ["O", 0.6191, 0.1539, 0.6679], ["O", 0.859, 0.986, 0.863], ["O", 0.8738, 0.873, 0.4646], ["O", 0.9207, 0.8688, 0.9741], ["O", 0.9505, 0.284, 0.8751], ["O", 0.649, 0.1409, 0.4619], ["O", 0.002, 0.7846, 0.7261], ["O", 0.0018, 0.2407, 0.5079], ["O", 0.8525, 0.2084, 0.6172], ["O", 0.1329, 0.1167, 0.9821], ["Hf", 0.872, 0.3834, 0.9193], ["Hf", 0.493, 0.2377, 0.7045], ["O", 0.1767, 0.5553, 0.5915], ["Hf", 0.8655, 0.4816, 0.5742], ["O", 0.822, 0.0215, 0.7502], ["O", 0.7093, 0.4371, 0.6018], ["O", 0.0844, 0.543, 0.7366], ["Hf", 0.0881, 0.5212, 0.7994], ["O", 0.2454, 0.6825, 0.7663], ["O", 0.5633, 0.1145, 0.9125], ["O", 0.5997, 0.576, 0.6787]]}, "structure_after_r2scan": {"lattice_angstrom": [[11.361, 0.0, 0.0], [0.0, 11.361, 0.0], [0.0, 0.0, 32.43]], "sites_fractional": [["Ge", 0.9834, 0.9713, 0.445], ["Ge", 0.2833, 0.2644, 0.4443], ["Ge", 0.0342, 0.5252, 0.4402], ["Ge", 0.2463, 0.7257, 0.4356], ["Ge", 0.5357, 0.0436, 0.4661], ["Ge", 0.7414, 0.2315, 0.4288], ["Ge", 0.4783, 0.4857, 0.4355], ["Ge", 0.7426, 0.7889, 0.4465], ["Ge", 0.1315, 0.3682, 0.3964], ["Ge", 0.3922, 0.1131, 0.3978], ["Ge", 0.1253, 0.8712, 0.3965], ["Ge", 0.372, 0.6159, 0.3878], ["Ge", 0.621, 0.3753, 0.3923], ["Ge", 0.881, 0.107, 0.3932], ["Ge", 0.6027, 0.8969, 0.3974], ["Ge", 0.8672, 0.6316, 0.4012], ["Ge", 0.0001, 0.2465, 0.3524], ["Ge", 0.2516, 0.0006, 0.3533], ["Ge", 0.9962, 0.7489, 0.353], ["Ge", 0.2438, 0.4925, 0.3487], ["Ge", 0.4967, 0.247, 0.3506], ["Ge", 0.7454, 0.9933, 0.3507], ["Ge", 0.501, 0.7526, 0.3515], ["Ge", 0.7522, 0.5033, 0.3527], ["Ge", 0.125, 0.125, 0.3065], ["Ge", 0.375, 0.375, 0.3065], ["Ge", 0.125, 0.625, 0.3065], ["Ge", 0.375, 0.875, 0.3065], ["Ge", 0.625, 0.125, 0.3065], ["Ge", 0.875, 0.375, 0.3065], ["Ge", 0.625, 0.625, 0.3065], ["Ge", 0.875, 0.875, 0.3065], ["Ge", 0.0, 0.0, 0.2627], ["Ge", 0.25, 0.25, 0.2627], ["Ge", 0.0, 0.5, 0.2627], ["Ge", 0.25, 0.75, 0.2627], ["Ge", 0.5, 0.0, 0.2627], ["Ge", 0.75, 0.25, 0.2627], ["Ge", 0.5, 0.5, 0.2627], ["Ge", 0.75, 0.75, 0.2627], ["Ge", 0.125, 0.375, 0.2189], ["Ge", 0.375, 0.125, 0.2189], ["Ge", 0.125, 0.875, 0.2189], ["Ge", 0.375, 0.625, 0.2189], ["Ge", 0.625, 0.375, 0.2189], ["Ge", 0.875, 0.125, 0.2189], ["Ge", 0.625, 0.875, 0.2189], ["Ge", 0.875, 0.625, 0.2189], ["Ge", 0.0, 0.25, 0.1752], ["Ge", 0.25, 0.0, 0.1752], ["Ge", 0.0, 0.75, 0.1752], ["Ge", 0.25, 0.5, 0.1752], ["Ge", 0.5, 0.25, 0.1752], ["Ge", 0.75, 0.0, 0.1752], ["Ge", 0.5, 0.75, 0.1752], ["Ge", 0.75, 0.5, 0.1752], ["Ge", 0.125, 0.125, 0.1314], ["Ge", 0.375, 0.375, 0.1314], ["Ge", 0.125, 0.625, 0.1314], ["Ge", 0.375, 0.875, 0.1314], ["Ge", 0.625, 0.125, 0.1314], ["Ge", 0.875, 0.375, 0.1314], ["Ge", 0.625, 0.625, 0.1314], ["Ge", 0.875, 0.875, 0.1314], ["Ge", 0.9951, 0.0036, 0.0884], ["Ge", 0.2502, 0.2523, 0.0873], ["Ge", 0.9941, 0.502, 0.0859], ["Ge", 0.2507, 0.7514, 0.0873], ["Ge", 0.5025, 0.9977, 0.0859], ["Ge", 0.7536, 0.2493, 0.0849], ["Ge", 0.4944, 0.504, 0.0886], ["Ge", 0.7498, 0.7543, 0.0877], ["Ge", 0.1242, 0.3783, 0.0436], ["Ge", 0.3796, 0.1279, 0.0438], ["Ge", 0.1207, 0.8776, 0.0478], ["Ge", 0.3719, 0.6266, 0.042], ["Ge", 0.6304, 0.3906, 0.0462], ["Ge", 0.8779, 0.1192, 0.0392], ["Ge", 0.6305, 0.8754, 0.0404], ["Ge", 0.8698, 0.6323, 0.0425], ["Ge", 0.0319, 0.2267, 1.0], ["Ge", 0.2314, 0.0161, 0.0054], ["Ge", 0.9977, 0.7633, 0.0013], ["Ge", 0.2567, 0.489, 0.9968], ["Ge", 0.4827, 0.2864, 0.0068], ["Ge", 0.7512, 0.9992, 0.9907], ["Ge", 0.5372, 0.7116, 0.0028], ["Ge", 0.7087, 0.5467, 0.9994], ["O", 0.9719, 0.3067, 0.9602], ["Hf", 0.9248, 0.9602, 0.7028], ["O", 0.1406, 0.6263, 0.4578], ["Hf", 0.6972, 0.2834, 0.6447], ["O", 0.356, 0.7723, 0.4683], ["Hf", 0.1423, 0.6371, 0.9159], ["O", 0.0324, 0.0026, 0.7477], ["Hf", 0.1603, 0.0644, 0.7174], ["O", 0.7606, 0.4894, 0.9543], ["O", 0.6504, 0.1316, 0.9838], ["O", 0.8763, 0.1927, 0.8073], ["Hf", 0.6629, 0.9825, 0.7025], ["P", 0.9168, 0.3402, 0.4941], ["O", 0.3844, 0.3775, 0.4572], ["Hf", 0.4735, 0.7064, 0.5118], ["P", 0.6977, 0.4902, 0.8333], ["Hf", 0.1751, 0.3924, 0.7173], ["O", 0.1902, 0.9073, 0.8444], ["O", 0.4205, 0.9226, 0.9042], ["Hf", 0.6181, 0.7704, 0.8039], ["O", 0.2169, 0.4128, 0.7813], ["O", 0.3531, 0.0621, 0.7011], ["O", 0.435, 0.8687, 0.5419], ["O", 0.9917, 0.456, 0.4878], ["Hf", 0.8618, 0.0085, 0.6073], ["P", 0.9719, 0.271, 0.8265], ["O", 0.098, 0.6736, 0.9765], ["Hf", 0.0697, 0.4989, 0.6343], ["Hf", 0.6104, 0.5833, 0.6193], ["O", 0.3692, 0.8261, 0.7358], ["O", 0.1886, 0.8941, 0.6926], ["O", 0.6177, 0.3891, 0.8461], ["Hf", 0.1275, 0.1265, 0.5335], ["O", 0.8505, 0.6294, 0.5462], ["O", 0.7345, 0.7128, 0.6197], ["O", 0.0009, 0.0732, 0.5777], ["O", 0.3415, 0.3495, 0.7031], ["O", 0.5822, 0.8983, 0.7614], ["O", 0.3127, 0.9188, 0.9712], ["O", 0.3557, 0.3688, 0.0003], ["Hf", 0.417, 0.4971, 0.6794], ["O", 0.1181, 0.5936, 0.8541], ["Hf", 0.3595, 0.8998, 0.6659], ["O", 0.405, 0.9393, 0.8173], ["O", 0.1709, 0.2279, 0.7409], ["O", 0.2316, 0.5243, 0.6714], ["O", 0.7399, 0.4598, 0.7892], ["O", 0.7891, 0.8398, 0.7961], ["Hf", 0.924, 0.6398, 0.8651], ["Hf", 0.2893, 0.6474, 0.5953], ["O", 0.933, 0.8745, 0.6388], ["O", 0.8974, 0.5534, 0.6284], ["O", 0.7856, 0.829, 0.7033], ["O", 0.3979, 0.6063, 0.7295], ["Hf", 0.5371, 0.2865, 0.8014], ["O", 0.7521, 0.9708, 0.9387], ["O", 0.609, 0.1294, 0.8217], ["O", 0.2832, 0.7539, 0.9203], ["Hf", 0.258, 0.2425, 0.8005], ["O", 0.2361, 0.5088, 0.9449], ["O", 0.5349, 0.2904, 0.9546], ["O", 0.4074, 0.1885, 0.7673], ["O", 0.3926, 0.3233, 0.8284], ["O", 0.6701, 0.7738, 0.4945], ["O", 0.095, 0.2139, 0.8258], ["O", 0.2612, 0.008, 0.5406], ["O", 0.3038, 0.7354, 0.6541], ["P", 0.273, 0.9887, 0.8257], ["O", 0.6294, 0.9122, 0.8464], ["O", 0.4348, 0.5611, 0.6205], ["O", 0.443, 0.7074, 0.7966], ["O", 0.8208, 0.3658, 0.5251], ["O", 0.6817, 0.6635, 0.7587], ["Hf", 0.4372, 0.9997, 0.7563], ["O", 0.8388, 0.5944, 0.7085], ["O", 0.232, 0.2087, 0.4892], ["O", 0.042, 0.093, 0.6699], ["Hf", 0.0286, 0.2195, 0.6203], ["O", 0.2407, 0.8084, 0.5726], ["O", 0.5859, 0.6717, 0.5629], ["O", 0.9866, 0.394, 0.8052], ["O", 0.0543, 0.0109, 0.4885], ["O", 0.3609, 0.961, 0.6076], ["Hf", 0.5132, 0.0247, 0.8627], ["O", 0.0181, 0.7659, 0.8987], ["Hf", 0.1603, 0.7136, 0.7], ["Hf", 0.7394, 0.757, 0.5559], ["Hf", 0.776, 0.026, 0.8089], ["Hf", 0.8506, 0.7235, 0.755], ["O", 0.5234, 0.3564, 0.6588], ["Hf", 0.6989, 0.4949, 0.7274], ["P", 0.3243, 0.9124, 0.5649], ["O", 0.0604, 0.6732, 0.6527], ["O", 0.4778, 0.7759, 0.956], ["P", 0.3635, 0.7062, 0.7594], ["O", 0.7688, 0.9242, 0.5669], ["O", 0.8045, 0.4931, 0.8637], ["O", 0.9801, 0.5339, 0.9133], ["O", 0.7602, 0.3625, 0.6913], ["O", 0.1647, 0.2205, 0.583], ["O", 0.9431, 0.6411, 0.8016], ["O", 0.5722, 0.1025, 0.7367], ["Hf", 0.8816, 0.7124, 0.6605], ["O", 0.25, 0.0323, 0.7799], ["O", 0.5599, 0.3609, 0.7437], ["P", 0.3704, 0.8423, 0.9366], ["O", 0.0791, 0.3416, 0.6664], ["O", 0.534, 0.5774, 0.4727], ["O", 0.7414, 0.2576, 0.9267], ["O", 0.794, 0.0328, 0.6648], ["O", 0.5276, 0.899, 0.6768], ["O", 0.3126, 0.1043, 0.8481], ["O", 0.7983, 0.7475, 0.8831], ["P", 0.6314, 0.1991, 0.9418], ["Hf", 0.8781, 0.8827, 0.9051], ["O", 0.9896, 0.3812, 0.5922], ["O", 0.3624, 0.6179, 0.5411], ["O", 0.6398, 0.6103, 0.8363], ["O", 0.8547, 0.325, 0.4514], ["O", 0.6004, 0.1492, 0.6645], ["O", 0.8712, 0.9891, 0.8576], ["O", 0.8651, 0.877, 0.4597], ["O", 0.9172, 0.8649, 0.9727], ["O", 0.9403, 0.2943, 0.872], ["O", 0.6532, 0.1489, 0.4636], ["O", 0.9919, 0.7801, 0.7172], ["O", 0.9939, 0.2388, 0.5049], ["O", 0.8394, 0.203, 0.616], ["O", 0.1349, 0.1178, 0.9806], ["Hf", 0.8746, 0.39, 0.9186], ["Hf", 0.4812, 0.2303, 0.7042], ["O", 0.1607, 0.5439, 0.5867], ["Hf", 0.8516, 0.476, 0.575], ["O", 0.8006, 0.0237, 0.7459], ["O", 0.6948, 0.4357, 0.6018], ["O", 0.0861, 0.5473, 0.7316], ["Hf", 0.0984, 0.5381, 0.7953], ["O", 0.23, 0.6876, 0.7679], ["O", 0.5732, 0.1214, 0.9099], ["O", 0.593, 0.5661, 0.6811]]}, "definitions": "The barrier for holes is the channel's valence edge less the insulator's, and that for electrons is the insulator's conduction edge less the channel's. By our own rule, the glass's valence edge passes over one filled level for every 20 anions, which in oxides usually puts it 0.2 to 0.7 eV under the highest, and with nitrogen can put it further. Its conduction edge passes over up to as many empty levels that are spread over fewer than ten atoms.", "run_times": ["r²SCAN and HSE06 on the channel's crystal in our DFT code (8 atoms): 44 s on 16 vCPUs (Intel Xeon).", "melt, quench and vibrations of the glass with PET-MAD, 6 runs (93 atoms): 1,009 to 1,897 s each on 4 vCPUs (AMD EPYC, Intel Xeon).", "r²SCAN relaxation of the glass in our DFT code, 6 runs (93 atoms): 113 to 845 s each on 16 vCPUs (AMD EPYC).", "levels of the glass in our DFT code, once with HSE06 and twice with dielectric-dependent PBE0, 6 runs (93 atoms): 370 to 1,429 s each on 16 vCPUs (AMD EPYC, Intel Xeon).", "melt and quench of the insulator on the channel with PET-MAD, 10 runs (228 atoms): 677 to 1,354 s each on 16 vCPUs (AMD EPYC, Intel Xeon).", "r²SCAN relaxation of the stack in our DFT code, 10 runs (228 atoms): 340 to 886 s each on 16 vCPUs (AMD EPYC, Intel Xeon)."]}